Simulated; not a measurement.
{"formula": "Ce7Ni3", "space_group": "P6_3mc", "property": "a calculation that gave no result", "of": "relaxed structure and ground state", "method": {"name": "optB86b-vdW", "program": "VASP 6.6.1", "in_general": "The crystal is relaxed with density functional theory in VASP, a plane-wave PAW code, using optB86b-vdW, a nonlocal van der Waals functional, with spin. DFT starts from a learned potential's guess (PET-MAD or PET-OMat) where that lies near the starting structure, and from the starting structure too where the guess goes far. A few collinear magnetic orders are tried wherever a moment survives, and the relaxation keeps the starting symmetry unless such an order lowers it. All this is at 0 K, for perfectly ordered crystals, without zero-point energy, spin–orbit coupling or a Hubbard U. VASP gives the energies, forces and stresses, and our own optimiser moves the atoms and the cell, with the stress corrected for the finite cutoff."}, "notes": ["Its times may leave out other runs that it had begun."], "structure": {"relaxed_in": null, "starting_structure": "a measured one from the Crystallography Open Database", "before_relaxation": {"space_group": "P6_3mc", "cell": {"a": 9.92, "c": 6.33}, "sites": [["Ce", "2b", "1/3", "2/3", 0], ["Ce", "6c", 0.125, 0.875, 0.2112], ["Ce", "6c", 0.4609, 0.5391, 0.5123], ["Ni", "6c", 0.1882, 0.8118, 0.7608]]}}, "notes_on_the_results": {"notes": ["The electrons did not reach self-consistency."]}, "run_times": {"this_calculation": ["VASP, optB86b-vdW single point, 2 runs (20 atoms, 12 k-points, spin-polarised, light settings): 5.7 to 7.3 min each on 32 vCPUs (AMD EPYC).", "The learned potential PET-OMat, finite-difference Hessian to precondition DFT's relaxation, 2 runs (20 atoms): 8 s each on 4 vCPUs (Intel Xeon).", "VASP, optB86b-vdW relaxation, with its SCF unconverged, 4 runs (20 atoms, spin-polarised): from 2.2 h (80 k-points) to 3.0 h (36 k-points) on 32 vCPUs (AMD EPYC), summing to 11 h.", "VASP, check of an input that wasn't run, unfinished, 2 runs: 1 to 2 s each on 32 vCPUs.", "Together these used 352 vCPU-hours."]}}